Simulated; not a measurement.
{"formula": "CaC2O4", "space_group": "Pmna", "property": "lattice thermal conductivity", "of": {"temperature_K": 600}, "method": {"name": "the phonons' Boltzmann equation with three-phonon, four-phonon and isotope scattering, and wave-like tunnelling between branches, on forces from r²SCAN", "program": "The DFT code, phono3py 4.13 and FourPhonon 1.3, with our own scripts for the force constants", "known_error": "In our tests near 300 K, some in PBEsol, crystals that were too anharmonic for this method or had imaginary modes came out at 0.3 to 4 times the measured value."}, "notes": ["The crystal is taken as perfectly ordered, and any mixing of its elements on one kind of site, as in a solid solution, would usually lower the conductivity, and greatly if their masses differ widely.", "An element's sites are numbered in the order in which the structure lists them.", "Wavevectors q are in the reciprocal axes of the conventional cell.", "The remaining notes are on the crystal's structure and ground state.", "The gap in r²SCAN is typically 20 to 30% too narrow, by our tests."], "caution": "Some of these results are doubtful; see the notes after them.", "structure": {"cell": {"a": 7.375, "b": 6.198, "c": 9.56}, "sites": [["Ca", "4h", 0, 0.0911, 0.1797], ["C", "4e", 0.3943, 0, 0], ["C", "4h", 0, 0.4335, 0.9307], ["O", "4h", 0, 0.2311, 0.9459], ["O", "4h", 0, 0.4667, 0.182], ["O", "8i", 0.1815, 0.0502, 0.3872]], "relaxed_in": "r²SCAN", "starting_structure": "a calculated one from the Materials Project"}, "values": {"conductivity_W_per_m_K": null}, "ground_state": {"method": "r²SCAN", "program": "dft", "energy_above_hull_meV_per_atom": 70, "magnetic_order": "none"}, "notes_on_the_results": {"notes": ["The conductivity isn't settled, since the calculation gives its phonons a mean width of 20.6% of their frequencies, counting none as over 100%, which is too wide for the method, whose limit is 8%. That width may be the method's error, since the crystal has stiff bonds, with phonons up to 1731 cm⁻¹, and where such bonds swing, as in a molecular ion, this method can overstate four-phonon scattering. Without four-phonon scattering, whose calculated rates are unsure once they are so high, the mean width would be 4.2%. The fitted force constants give no imaginary phonon.", "The solution itself came to 0.99 W/(m K), as a mean over directions. That and the figures below may be far off, and count as no values. In our tests, crystals that were too anharmonic mostly came out at 0.4 to 0.9 times their measured conductivities, but CuI at 4 times. The force constants were fitted to the forces in 50 randomly displaced supercells, with Born charges found by perturbation theory with r²SCAN.", "By direction, the solution came to 0.65 W/(m K) along a, 1.07 along b and 1.24 along c.", "The heat capacity is 2.14 MJ/(m³ K). In displacements as large as classical thermal motion's, the cubic forces are 18% of the harmonic ones. The strongest bonds set that figure, which says little of a loosely held atom. Over all the modes, most of which carry little heat, the phonons' widths are on average 20.6% of their frequencies, and would be 4.2% without four-phonon scattering. Four-phonon collisions make 46% of the scattering of those that carry the heat.", "Half of the heat is carried by phonons below 56 cm⁻¹, and nine tenths below 252, in a spectrum that reaches 1731 and whose widest gap runs from 907 to 1338. Half is carried by free paths of over 3.6 nm, in modes that hold 0.72% of the heat capacity. Half is carried by phonons that are faster than 2.8 km/s, and half by those that live longer than 1.1 ps. These medians follow whichever modes still carry the heat, so more scattering can raise them.", "By frequency, in steps of 50 cm⁻¹ from zero, the shares of the heat are 38, 32, 10, 4, 7, 4 and 5%, with 2% above 350. By branch, counted from the lowest at each wavevector, the first 6 carry 18, 28, 9, 10, 1 and 2%, and the other 78 together 32%.", "These are the 8 modes with the largest shares of the heat on this mesh of 175 wavevectors, each with its number of equivalent wavevectors, its frequency, speed and lifetime, and their joint share: branch 2 at q = (0, 1/7, 1/5), ×4, 40 cm⁻¹, 3.6 km/s, 6.0 ps, 6.0%; branch 2 at q = (0, 1/7, 0), ×2, 18 cm⁻¹, 2.8 km/s, 14 ps, 4.8%; branch 2 at q = (0, 0, 1/5), ×2, 25 cm⁻¹, 3.4 km/s, 7.7 ps, 3.6%; branch 2 at q = (0, 1/7, 2/5), ×4, 53 cm⁻¹, 4.4 km/s, 3.0 ps, 3.5%; branch 1 at q = (1/5, 1/7, 0), ×4, 38 cm⁻¹, 3.2 km/s, 3.5 ps, 3.2%; branch 3 at q = (0, 1/7, 0), ×2, 51 cm⁻¹, 5.7 km/s, 1.7 ps, 2.5%; branch 1 at q = (1/5, 0, 1/5), ×4, 16 cm⁻¹, 1.8 km/s, 8.7 ps, 2.4%; branch 1 at q = (1/5, 1/7, 1/5), ×8, 44 cm⁻¹, 3.0 km/s, 1.6 ps, 2.2%. The modes nearest Γ also stand for the longer waves that the mesh misses, so their shares, and those of the lowest frequencies, depend on the mesh. The four-phonon rates are sampled at random, so the lifetime and share of a mode that is scattered mostly that way can be far off.", "It would be 85% higher without four-phonon scattering, the same with one isotope of each element, and the same by relaxation times, which treat every collision as resisting the flow. Tunnelling between modes gives 57% of it, or 0.56 W/(m K), which is left out of the shares of the heat above. Our own correction for the longest sound waves, which phono3py's mesh samples poorly, gives 6% of the conductivity. In grains of 100 nm, whose walls scatter every phonon, it is 0.95 W/(m K), or 96% as much. Of the heat in those grains, tunnelling aside, half is carried below 61 cm⁻¹ and nine tenths below 257, and the lowest three branches carry 52%. With the bulk crystal's tunnelling, the conductivity within such a grain is 0.64 W/(m K) along a, 1.02 along b and 1.19 along c. Tunnelling isn't calculated again for the mean values without four-phonon scattering, with one isotope of each element and in grains, but is held at 0.56 W/(m K).", "By the fitted force constants, the lowest optical mode at Γ is 56 cm⁻¹, moving the atoms mostly along b, with 45% of its kinetic energy on O (16% on O2 and 16% on O1), 38% on Ca and 17% on C (12% on C2); and the lowest mode of the waves that double the cell, at q = (0, 1/2, 0), is 12 cm⁻¹, moving the atoms mostly along a, with 47% of its kinetic energy on O (32% on O3 and 15% on O1), 40% on Ca and 13% on C (12% on C1). Under 40 cm⁻¹ the fit can be off by tens of cm⁻¹, and can hide a weak instability.", "At 600 K its phonons are strongly damped. Heat then also shifts their frequencies, which is left out, and can change the value by a third or more. The widths and the four-phonon share may be too high, and the conductivity too low, since the crystal has stiff bonds, with phonons up to 1731 cm⁻¹, and where such bonds swing, as in a molecular ion, this method can overstate four-phonon scattering.", "In its harmonic spectrum, by frozen waves, a mode at Γ or on the zone's boundary is too soft, beside the calculation's noise, to be sure of its frequency or that it's real.", "The remaining notes are on the crystal's structure and ground state.", "The crystal's relaxation began in space group P2/m with 28 atoms in the primitive cell, and ended within 0.03 Å of the higher symmetry of space group Pmna.", "Learned potentials relaxed some other structures of this formula and put them higher, and DFT didn't calculate them, so one may still be lower."]}, "run_times": {"this_property": ["Drawing of randomly displaced supercells: 2 s on 4 vCPUs (Intel Xeon).", "r²SCAN single point, 50 runs: from 7 s (112 atoms, 2 k-points) to 37 s (140 atoms, 6 k-points) on 16 vCPUs (AMD EPYC), summing to 13 min.", "r²SCAN single point, 4 runs (84 atoms, 2 k-points): 16 to 23 s each on 4 vCPUs (AMD EPYC), summing to 74 s.", "r²SCAN DFPT permittivity and Born charges with their ground state (28 atoms, 24 k-points): 1.9 min on 16 vCPUs (AMD EPYC).", "phono3py and FourPhonon, phonon Boltzmann transport with three-phonon scattering and randomly sampled four-phonon processes, after a fit of force constants to given forces (28 atoms, 175 three-phonon q-points): 4.2 min on 16 vCPUs (Intel Xeon).", "Together these used 5.1 vCPU-hours."]}}